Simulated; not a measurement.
{"step": "cyclo[CCHCH(O)CHCHCH]* → cyclo[CCH(O)CHCCHCH]* + H*", "face": "W(110)", "about": "Part of a network of reactions for the thermal atomic layer deposition of W on itself. The slab was cut from the crystal at rev-vdW-DF2's lattice (a = 3.172 Å), and is 6.7 Å thick, with its lowest 50% of atoms held. In rev-vdW-DF2's tests of this slab with Cl, CO and an adatom, a finer k-mesh than the energies' moved an energy of adsorption by up to 0.04 eV (2.1%), a wider cell (where the site was the same) by 0.010 eV (0.5%), and more held layers by 0.02 eV (0.8%), where the percentages are of those energies' mean size.", "method": "Plane-wave PAW DFT in our DFT code. rev-vdW-DF2 made the structures and vibrations, from starts that learned potentials proposed, and r²SCAN+rVV10, optB88-vdW and RPBE are single points on those structures. optB88-vdW is close kin to rev-vdW-DF2, so their agreement shows little, and RPBE has no dispersion, so it binds large fragments too weakly. A star marks what is adsorbed. Each fragment is alone in its cell on a clean face, where a film that grows is crowded and rough. Energies are electronic, with no zero-point energy unless they say so. The slab is W64, with its lowest 32 atoms held, in a cell of 1.14 nm² by 22.5 Å, with a dipole correction. Its k-mesh is 3×3 for structures and 3×3 for energies, which are extrapolated from a Gaussian smearing of 0.2 eV. Each energy had a search for lower electronic states. rev-vdW-DF2's also tested for a magnet, and the other methods have spin only where it found one. Wavenumbers are with the slab held still, so by the reduced mass the stretch of a bond to one of its atoms is too low, by up to about half where that atom is much the lighter. Reactants and products are each at their lowest found, and apart, from runs that aren't among those timed here. Atoms count as bonded within 1.22 times the sum of their covalent radii plus 0.1 Å, and hollows of different stacking aren't told apart.", "search": "The learned potential PET-MAD began 18 scans and 40 guesses with the bonds half made, and refined the lowest, which it also tried at 24 other places. Another learned potential climbed from 32 copies of the lowest tops. DFT tried 2 of the lowest paths, and a lower one may exist. Moves between sites and conformers are taken to be faster than the step. One calculator jumped between all these structures, which is the likely cause of any warning on its trajectory's energy.", "known_errors": ["Against 15 barriers of small molecules on Ru, Rh, Ir and NiAl, derived from measurements (three are those of functionals that match molecular beams, one of them RPBE), the mean absolute error was 0.41 eV (46% of the mean size) in rev-vdW-DF2, 0.50 (55%) in r²SCAN+rVV10, 0.35 (39%) in optB88-vdW and 0.16 (18%) in RPBE. On average rev-vdW-DF2 put the 7 from the gas 0.56 eV (77%) too low, the 5 splittings on the surface 0.29 eV (31%) too low and the 3 recombinations 0.28 eV (22%) too high. In rev-vdW-DF2, 29 differences between them of over 0.2 eV (0.87 on average) were 58% off, and 86% had the right sign. So rev-vdW-DF2 missed our pass mark (0.2 eV and 25%, with differences under 50% off and 85% right in sign). RPBE met it. Trends between faces are barely tested. No measured case had a halogen, a precursor or a large ligand, or was on Mo or a silicide.", "A random 162 steps were searched again on PET-MAD alone, about three times as hard and from another seed. In rev-vdW-DF2 its top was over 0.1 eV lower (about 14% of a typical barrier) in 24, and that much higher in 11. Only 10 of the lower ones were converged saddles that lead to the products, and those were at most 0.5 eV lower.", "As a test of the program alone, VASP made r²SCAN+rVV10 single points on the same structures for 1099 steps of smaller fragments without spin. Its barriers differed from our DFT code's by a mean 0.004 eV (0.6% of their mean size), and by at most 0.03."], "outcome": "The top is a saddle that was converged on DFT's forces, with a negative curvature along its mode. DFT relaxations from its two sides gave the structures before and after it. Those could stop at 0.05 eV/Å, so either may be a shelf and no true minimum.", "top_above_the_reactants_eV": {"rev-vdW-DF2": 1.11, "r²SCAN+rVV10": 1.16, "optB88-vdW": 1.21, "RPBE": 1.18, "range": "0.10 eV, 9% of their mean size (0.10 eV without RPBE)"}, "reaction_energy_eV": {"rev-vdW-DF2": 0.19, "r²SCAN+rVV10": 0.1, "optB88-vdW": 0.27, "RPBE": 0.23, "range": "0.17 eV, 86% of their mean size (0.17 eV without RPBE)", "signs": "agree"}, "rates": {"about": "By transition-state theory, at kT/h over the highest in free energy of the top and the two sides, with no tunnelling, diffusion or count of equivalent paths. Where two fragments meet, a constant is per site, and is to be multiplied by both coverages. The adsorbate's atoms vibrate harmonically on a rigid slab, with imaginary modes and those under 50 cm⁻¹ raised to that, which understates the entropy of what is loosely bound.", "°C": [200, 300, 400], "forward": {"rev-vdW-DF2_zero_point_change_to_the_top_eV": -0.19, "rev-vdW-DF2_prefactor_over_the_top_at_300_°C_per_s": "7.5e+12", "log10_rate_constant_per_s": {"rev-vdW-DF2": [3.0, 4.7, 6.0], "r²SCAN+rVV10": [2.5, 4.4, 5.7], "optB88-vdW": [2.0, 3.9, 5.3], "RPBE": [2.2, 4.1, 5.5], "range": [1.0, 0.8, 0.7], "range_without_RPBE": [1.0, 0.8, 0.7]}}, "backward": {"rev-vdW-DF2_zero_point_change_to_the_top_eV": -0.03, "rev-vdW-DF2_prefactor_over_the_top_at_300_°C_per_s": "9.9e+12", "log10_rate_constant_per_s": {"rev-vdW-DF2": [3.5, 5.2, 6.4], "r²SCAN+rVV10": [2.0, 4.0, 5.4], "optB88-vdW": [3.3, 5.0, 6.3], "RPBE": [3.1, 4.8, 6.1], "range": [1.5, 1.2, 1.0], "range_without_RPBE": [1.5, 1.2, 1.0]}}}, "in_rev-vdW-DF2": {"apart": {"cyclo[CCHCH(O)CHCHCH]*": "O to 2 W; C to 1 W (×2); C to 3 W; C to 2 W (×2)", "H*": "H to 3 W", "cyclo[CCH(O)CHCCHCH]*": "O to 2 W; C to 2 W (×2); C to 1 W (×2); C to 3 W"}, "along_the_path": {"before": {"eV_against_the_top_on_the_structures_mesh": -1.11, "parting_C11–H12_Å": 1.1, "bonded": "O to 2 W; C to 1 W (×2); C to 3 W; C to 2 W (×2)"}, "top": {"eV_against_the_top_on_the_structures_mesh": 0.0, "parting_C11–H12_Å": 1.68, "bonded": "O to 2 W; C to 1 W (×2); C to 3 W; C to 2 W (×2); H to 2 W"}, "after": {"eV_against_the_top_on_the_structures_mesh": -0.62, "parting_C11–H12_Å": 2.71, "bonded": "O to 2 W; C to 1 W (×2); C to 3 W; C to 2 W (×2); H to 3 W"}}, "at_the_top": {"bonds_to_the_slab_Å": {"O1–W(s)": [2.08, 2.16], "C4–W(s)": [2.18], "C6–W(s)": [2.2, 2.3, 2.44], "C7–W(s)": [2.21, 2.65], "C9–W(s)": [2.21], "C11–W(s)": [2.19, 2.25], "H12–W(s)": [1.88, 2.08]}, "own_bonds_Å": {"O1–C2": 1.51, "C2–C4": 1.5, "C4–C6": 1.51, "C6–C7": 1.48, "C7–C9": 1.46, "C2–C11": 1.5, "C9–C11": 1.46}, "bader_charge_e": -2.36, "bader_charges_e": {"O1": -1.04, "C2": 0.38, "C4": -0.25, "C6": -0.57, "C7": -0.25, "C9": -0.18, "C11": -0.44}, "work_function_eV": {"clean": 5.02, "with_it": 4.46}, "d_band_centre_of_the_bonded_atoms_when_clean_eV": 0.0, "largest_move_of_a_slab_atom_Å": 0.24, "wavenumbers_cm-1": "992i 170 196 252 355 367 405 423 456 486 498 546 580 644 700 725 750 781 796 837 876 919 961 1003 1086 1144 1160 1194 1219 1241 1258 1386 2793 2934 2993 3013", "structure_Å": "O1 0.00 0.00 1.71; C2 1.30 -0.16 2.45; H3 1.00 -0.23 3.51; C4 2.32 0.90 2.14; H5 2.38 1.76 2.82; C6 3.63 0.39 1.59; C7 4.11 -0.96 1.96; H8 5.17 -1.12 2.30; C9 3.09 -1.98 2.19; H10 3.32 -2.97 2.61; C11 1.77 -1.46 1.85; H12 0.79 -2.78 1.52; W(s) 0.32 -1.52 0.21; W(s) -0.55 1.19 0.09; W(s) 2.24 1.30 0.00; W(s) 3.11 -1.43 0.05; W(s) 4.95 1.22 0.04; W(s) 5.86 -1.45 0.02; W(s) 1.27 -4.07 -0.04"}}, "run_times": ["a search for a fragment's poses with the learned potential PET-MAD (76 atoms): 417 s on 16 vCPUs (AMD EPYC).", "a search for a step's saddles with the learned potential PET-MAD (76 atoms): 620 s on 16 vCPUs (AMD EPYC).", "rev-vdW-DF2 search for a saddle and its ends in our DFT code, with the learned potential PET-MAD choosing the steps (76 atoms): 2,191 s on 16 vCPUs (Intel Xeon).", "rev-vdW-DF2 relaxation of a slab in our DFT code (64 atoms): 78 s on 16 vCPUs (Intel Xeon).", "rev-vdW-DF2 single point on a slab in our DFT code, with a search for lower electronic states, 3 runs (64 to 76 atoms): 35 to 401 s each on 16 vCPUs (AMD EPYC).", "r²SCAN+rVV10 single point on a slab in our DFT code, with a search for lower electronic states, 2 runs (64 to 76 atoms): 196 to 348 s each on 16 vCPUs (Intel Xeon).", "optB88-vdW single point on a slab in our DFT code, with a search for lower electronic states, 2 runs (64 to 76 atoms): 75 to 113 s each on 16 vCPUs (AMD EPYC, Intel Xeon).", "RPBE single point on a slab in our DFT code, with a search for lower electronic states, 2 runs (64 to 76 atoms): 36 to 56 s each on 16 vCPUs (AMD EPYC).", "searches for saddles and their ends with a learned potential, and not DFT (76 atoms): 16 s on one shared H100.", "rev-vdW-DF2 force constants of an adsorbate by finite differences in our DFT code, 2 runs (76 atoms): 1,285 to 1,317 s each on 16 vCPUs (AMD EPYC)."]}